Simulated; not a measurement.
{"series": "on α-cristobalite SiO₂(101) with 4.9 single silanols per nm²: M(acac)₃ binds at O–H and loses acac as Hacac", "what_changes": "the central atom M", "about": "These values are gathered from the members' own records, and the series may have further members that aren't given here. A pair of members is compared in the methods that have both. The methods disagree on it if two put it in opposite orders, each by more than any stated margin, and it's otherwise too close to tell if one is within that margin. Signs are counted likewise. A percentage is null where the mean size is within the margin. Agreement between methods doesn't show that they're right.", "quantities": [{"quantity": "the barrier from the lowest earlier minimum on the surface to the saddle, in eV", "methods_and_checks": ["Plane-wave PAW DFT on slabs in the DFT code, with no zero-point terms. A learned potential proposed the structures, r²SCAN+rVV10 converged them, and any other method is a single point on those. This sort of step missed our check against measurements. Against 4 measured apparent activation energies, of silanes with silica's OH and of water with Al–CH₃, with zero-point terms added, r²SCAN+rVV10 was off by 0.27 eV on average (31% of their mean size), and too low in 2. On the same structures the error was 0.26 eV (30%) in HSE06-D3(BJ), 0.28 eV (33%) in rev-vdW-DF2, 0.48 eV (56%) in RPBE. Of 5 differences over 0.3 eV between those cases, r²SCAN+rVV10 had the right sign in 3, and was off by 0.45 eV (55%) on average. One reference was measured in supercritical CO₂, and one is our slope through two measured rates. No barrier of a metal precursor, or on a nitride, was checked. As a rough test of energies, one molecule's ligand exchanges in r²SCAN+rVV10 released this share of a whole cycle's measured heat, which includes the film's condensation: 72% for Al₂O₃. RPBE has no dispersion term, so can put a state that dispersion binds, as it does a large adsorbed molecule, far too high. The methods' agreement is therefore also counted without it."], "members": [{"member": "Co", "note": "Its own record lists a doubt. Its saddle is very loose, or another motion's.", "r²SCAN+rVV10": 1.45, "HSE06-D3(BJ)": 1.32, "rev-vdW-DF2": 1.41, "RPBE": 1.31, "ωB97M-V": 1.49}, {"member": "Cr", "note": "Its own record lists a doubt. Its largest rise ends at a product far above its lowest. Its saddle is very loose, or another motion's.", "r²SCAN+rVV10": 1.31, "HSE06-D3(BJ)": 1.13, "rev-vdW-DF2": 1.26, "RPBE": 1.43, "ωB97M-V": 1.27}, {"member": "Fe", "note": "The path rises with no saddle."}], "agreement": {"margin": 0.03, "all methods but RPBE": {"on_each_member's_sign": {"agree": 2, "disagree": 0}, "on_each_pair's_order": {"agree": 1, "disagree": 0}}, "all methods": {"on_each_member's_sign": {"agree": 2, "disagree": 0}, "on_each_pair's_order": {"agree": 0, "disagree": 1}}, "HSE06-D3(BJ) against r²SCAN+rVV10": {"on_each_member's_sign": {"agree": 2, "disagree": 0}, "on_each_pair's_order": {"agree": 1, "disagree": 0}, "mean_difference": -0.155, "mean_absolute_difference_as_percent_of_the_mean_size": 11.2, "mean_absolute_difference_in_changes_between_members_as_percent_of_their_mean_size": 35.7}, "rev-vdW-DF2 against r²SCAN+rVV10": {"on_each_member's_sign": {"agree": 2, "disagree": 0}, "on_each_pair's_order": {"agree": 1, "disagree": 0}, "mean_difference": -0.045, "mean_absolute_difference_as_percent_of_the_mean_size": 3.3, "mean_absolute_difference_in_changes_between_members_as_percent_of_their_mean_size": 7.1}, "ωB97M-V against r²SCAN+rVV10": {"on_each_member's_sign": {"agree": 2, "disagree": 0}, "on_each_pair's_order": {"agree": 1, "disagree": 0}, "mean_difference": 0.0, "mean_absolute_difference_as_percent_of_the_mean_size": 2.9, "mean_absolute_difference_in_changes_between_members_as_percent_of_their_mean_size": 57.1}, "RPBE against r²SCAN+rVV10": {"on_each_member's_sign": {"agree": 2, "disagree": 0}, "on_each_pair's_order": {"agree": 0, "disagree": 1}, "mean_difference": -0.01, "mean_absolute_difference_as_percent_of_the_mean_size": 9.4, "mean_absolute_difference_in_changes_between_members_as_percent_of_their_mean_size": 185.7}}}, {"quantity": "the largest rise on the whole way from the reactants to the products, any desorption included, in eV", "methods_and_checks": ["Plane-wave PAW DFT on slabs in the DFT code, with no zero-point terms. A learned potential proposed the structures, r²SCAN+rVV10 converged them, and any other method is a single point on those. This sort of step missed our check against measurements. Against 4 measured apparent activation energies, of silanes with silica's OH and of water with Al–CH₃, with zero-point terms added, r²SCAN+rVV10 was off by 0.27 eV on average (31% of their mean size), and too low in 2. On the same structures the error was 0.26 eV (30%) in HSE06-D3(BJ), 0.28 eV (33%) in rev-vdW-DF2, 0.48 eV (56%) in RPBE. Of 5 differences over 0.3 eV between those cases, r²SCAN+rVV10 had the right sign in 3, and was off by 0.45 eV (55%) on average. One reference was measured in supercritical CO₂, and one is our slope through two measured rates. No barrier of a metal precursor, or on a nitride, was checked. As a rough test of energies, one molecule's ligand exchanges in r²SCAN+rVV10 released this share of a whole cycle's measured heat, which includes the film's condensation: 72% for Al₂O₃. RPBE has no dispersion term, so can put a state that dispersion binds, as it does a large adsorbed molecule, far too high. The methods' agreement is therefore also counted without it."], "members": [{"member": "Co", "note": "Its own record lists a doubt.", "r²SCAN+rVV10": 1.84, "HSE06-D3(BJ)": 1.58, "rev-vdW-DF2": 1.68, "RPBE": 1.64, "ωB97M-V": 1.88}, {"member": "Cr", "note": "Its own record lists a doubt. Its largest rise ends at a product far above its lowest.", "r²SCAN+rVV10": 1.66, "HSE06-D3(BJ)": 1.4, "rev-vdW-DF2": 1.43, "RPBE": 1.65, "ωB97M-V": 1.66}, {"member": "Fe", "note": "No saddle was found. Its own record lists a doubt. Its path starts with a bond already parted, so its barrier may be only a later part's.", "r²SCAN+rVV10": 0.86, "HSE06-D3(BJ)": 0.62, "rev-vdW-DF2": 0.61, "RPBE": 0.8, "ωB97M-V": 0.92}], "agreement": {"margin": 0.03, "all methods but RPBE": {"on_each_member's_sign": {"agree": 3, "disagree": 0}, "on_each_pair's_order": {"agree": 3, "disagree": 0}}, "all methods": {"on_each_member's_sign": {"agree": 3, "disagree": 0}, "on_each_pair's_order": {"agree": 2, "disagree": 0, "too_close_to_tell": 1}}, "HSE06-D3(BJ) against r²SCAN+rVV10": {"on_each_member's_sign": {"agree": 3, "disagree": 0}, "on_each_pair's_order": {"agree": 3, "disagree": 0}, "mean_difference": -0.253, "mean_absolute_difference_as_percent_of_the_mean_size": 17.4, "mean_absolute_difference_in_changes_between_members_as_percent_of_their_mean_size": 2.0}, "rev-vdW-DF2 against r²SCAN+rVV10": {"on_each_member's_sign": {"agree": 3, "disagree": 0}, "on_each_pair's_order": {"agree": 3, "disagree": 0}, "mean_difference": -0.213, "mean_absolute_difference_as_percent_of_the_mean_size": 14.7, "mean_absolute_difference_in_changes_between_members_as_percent_of_their_mean_size": 9.2}, "ωB97M-V against r²SCAN+rVV10": {"on_each_member's_sign": {"agree": 3, "disagree": 0}, "on_each_pair's_order": {"agree": 3, "disagree": 0}, "mean_difference": 0.0333, "mean_absolute_difference_as_percent_of_the_mean_size": 2.3, "mean_absolute_difference_in_changes_between_members_as_percent_of_their_mean_size": 6.1}, "RPBE against r²SCAN+rVV10": {"on_each_member's_sign": {"agree": 3, "disagree": 0}, "on_each_pair's_order": {"agree": 2, "disagree": 0, "too_close_to_tell": 1}, "mean_difference": -0.09, "mean_absolute_difference_as_percent_of_the_mean_size": 6.2, "mean_absolute_difference_in_changes_between_members_as_percent_of_their_mean_size": 19.4}}}, {"quantity": "the saddle's energy from the gas, in eV", "methods_and_checks": ["Plane-wave PAW DFT on slabs in the DFT code, with no zero-point terms. A learned potential proposed the structures, r²SCAN+rVV10 converged them, and any other method is a single point on those. This sort of step missed our check against measurements. Against 4 measured apparent activation energies, of silanes with silica's OH and of water with Al–CH₃, with zero-point terms added, r²SCAN+rVV10 was off by 0.27 eV on average (31% of their mean size), and too low in 2. On the same structures the error was 0.26 eV (30%) in HSE06-D3(BJ), 0.28 eV (33%) in rev-vdW-DF2, 0.48 eV (56%) in RPBE. Of 5 differences over 0.3 eV between those cases, r²SCAN+rVV10 had the right sign in 3, and was off by 0.45 eV (55%) on average. One reference was measured in supercritical CO₂, and one is our slope through two measured rates. No barrier of a metal precursor, or on a nitride, was checked. As a rough test of energies, one molecule's ligand exchanges in r²SCAN+rVV10 released this share of a whole cycle's measured heat, which includes the film's condensation: 72% for Al₂O₃. RPBE has no dispersion term, so can put a state that dispersion binds, as it does a large adsorbed molecule, far too high. The methods' agreement is therefore also counted without it."], "members": [{"member": "Co", "note": "Its own record lists a doubt. Its saddle is very loose, or another motion's.", "r²SCAN+rVV10": 0.01, "HSE06-D3(BJ)": -0.12, "rev-vdW-DF2": 0.19, "RPBE": 1.64, "ωB97M-V": 0.01}, {"member": "Cr", "note": "Its own record lists a doubt. Its largest rise ends at a product far above its lowest. Its saddle is very loose, or another motion's.", "r²SCAN+rVV10": -0.17, "HSE06-D3(BJ)": -0.36, "rev-vdW-DF2": -0.03, "RPBE": 1.65, "ωB97M-V": -0.26}, {"member": "Fe", "note": "The path rises with no saddle."}], "agreement": {"margin": 0.03, "all methods but RPBE": {"on_each_member's_sign": {"agree": 0, "disagree": 1, "too_close_to_tell": 1}, "on_each_pair's_order": {"agree": 1, "disagree": 0}}, "all methods": {"on_each_member's_sign": {"agree": 0, "disagree": 2}, "on_each_pair's_order": {"agree": 0, "disagree": 0, "too_close_to_tell": 1}}, "HSE06-D3(BJ) against r²SCAN+rVV10": {"on_each_member's_sign": {"agree": 1, "disagree": 0, "too_close_to_tell": 1}, "on_each_pair's_order": {"agree": 1, "disagree": 0}, "mean_difference": -0.16, "mean_absolute_difference_as_percent_of_the_mean_size": 177.8, "mean_absolute_difference_in_changes_between_members_as_percent_of_their_mean_size": 33.3}, "rev-vdW-DF2 against r²SCAN+rVV10": {"on_each_member's_sign": {"agree": 0, "disagree": 0, "too_close_to_tell": 2}, "on_each_pair's_order": {"agree": 1, "disagree": 0}, "mean_difference": 0.16, "mean_absolute_difference_as_percent_of_the_mean_size": 177.8, "mean_absolute_difference_in_changes_between_members_as_percent_of_their_mean_size": 22.2}, "ωB97M-V against r²SCAN+rVV10": {"on_each_member's_sign": {"agree": 1, "disagree": 0, "too_close_to_tell": 1}, "on_each_pair's_order": {"agree": 1, "disagree": 0}, "mean_difference": -0.045, "mean_absolute_difference_as_percent_of_the_mean_size": 50.0, "mean_absolute_difference_in_changes_between_members_as_percent_of_their_mean_size": 50.0}, "RPBE against r²SCAN+rVV10": {"on_each_member's_sign": {"agree": 0, "disagree": 1, "too_close_to_tell": 1}, "on_each_pair's_order": {"agree": 0, "disagree": 0, "too_close_to_tell": 1}, "mean_difference": 1.72, "mean_absolute_difference_as_percent_of_the_mean_size": 1916.7, "mean_absolute_difference_in_changes_between_members_as_percent_of_their_mean_size": 105.6}}}, {"quantity": "the adsorption energy, in eV", "methods_and_checks": ["Plane-wave PAW DFT on slabs in the DFT code, with no zero-point terms. A learned potential proposed the structures, r²SCAN+rVV10 converged them, and any other method is a single point on those. This sort of step missed our check against measurements. Against 4 measured apparent activation energies, of silanes with silica's OH and of water with Al–CH₃, with zero-point terms added, r²SCAN+rVV10 was off by 0.27 eV on average (31% of their mean size), and too low in 2. On the same structures the error was 0.26 eV (30%) in HSE06-D3(BJ), 0.28 eV (33%) in rev-vdW-DF2, 0.48 eV (56%) in RPBE. Of 5 differences over 0.3 eV between those cases, r²SCAN+rVV10 had the right sign in 3, and was off by 0.45 eV (55%) on average. One reference was measured in supercritical CO₂, and one is our slope through two measured rates. No barrier of a metal precursor, or on a nitride, was checked. As a rough test of energies, one molecule's ligand exchanges in r²SCAN+rVV10 released this share of a whole cycle's measured heat, which includes the film's condensation: 72% for Al₂O₃. RPBE has no dispersion term, so can put a state that dispersion binds, as it does a large adsorbed molecule, far too high. The methods' agreement is therefore also counted without it."], "members": [{"member": "Co", "note": "Its own record lists a doubt.", "r²SCAN+rVV10": -1.44, "HSE06-D3(BJ)": -1.44, "rev-vdW-DF2": -1.22, "RPBE": 0.33, "ωB97M-V": -1.49}, {"member": "Cr", "note": "Its own record lists a doubt. Its largest rise ends at a product far above its lowest.", "r²SCAN+rVV10": -1.49, "HSE06-D3(BJ)": -1.49, "rev-vdW-DF2": -1.29, "RPBE": 0.22, "ωB97M-V": -1.53}, {"member": "Fe", "note": "Its own record lists a doubt. Its path starts with a bond already parted, so its barrier may be only a later part's.", "r²SCAN+rVV10": -1.39, "HSE06-D3(BJ)": -1.39, "rev-vdW-DF2": -1.21, "RPBE": 0.19, "ωB97M-V": -1.4}], "agreement": {"margin": 0.03, "all methods but RPBE": {"on_each_member's_sign": {"agree": 3, "disagree": 0}, "on_each_pair's_order": {"agree": 2, "disagree": 0, "too_close_to_tell": 1}}, "all methods": {"on_each_member's_sign": {"agree": 0, "disagree": 3}, "on_each_pair's_order": {"agree": 1, "disagree": 1, "too_close_to_tell": 1}}, "HSE06-D3(BJ) against r²SCAN+rVV10": {"on_each_member's_sign": {"agree": 3, "disagree": 0}, "on_each_pair's_order": {"agree": 3, "disagree": 0}, "mean_difference": 0.0, "mean_absolute_difference_as_percent_of_the_mean_size": 0.0, "mean_absolute_difference_in_changes_between_members_as_percent_of_their_mean_size": 0.0}, "rev-vdW-DF2 against r²SCAN+rVV10": {"on_each_member's_sign": {"agree": 3, "disagree": 0}, "on_each_pair's_order": {"agree": 2, "disagree": 0, "too_close_to_tell": 1}, "mean_difference": 0.2, "mean_absolute_difference_as_percent_of_the_mean_size": 13.9, "mean_absolute_difference_in_changes_between_members_as_percent_of_their_mean_size": 40.0}, "ωB97M-V against r²SCAN+rVV10": {"on_each_member's_sign": {"agree": 3, "disagree": 0}, "on_each_pair's_order": {"agree": 3, "disagree": 0}, "mean_difference": -0.0333, "mean_absolute_difference_as_percent_of_the_mean_size": 2.3, "mean_absolute_difference_in_changes_between_members_as_percent_of_their_mean_size": 40.0}, "RPBE against r²SCAN+rVV10": {"on_each_member's_sign": {"agree": 0, "disagree": 3}, "on_each_pair's_order": {"agree": 1, "disagree": 1, "too_close_to_tell": 1}, "mean_difference": 1.69, "mean_absolute_difference_as_percent_of_the_mean_size": 117.1, "mean_absolute_difference_in_changes_between_members_as_percent_of_their_mean_size": 190.0}}}, {"quantity": "the reaction energy, in eV", "methods_and_checks": ["Plane-wave PAW DFT on slabs in the DFT code, with no zero-point terms. A learned potential proposed the structures, r²SCAN+rVV10 converged them, and any other method is a single point on those. This sort of step missed our check against measurements. Against 4 measured apparent activation energies, of silanes with silica's OH and of water with Al–CH₃, with zero-point terms added, r²SCAN+rVV10 was off by 0.27 eV on average (31% of their mean size), and too low in 2. On the same structures the error was 0.26 eV (30%) in HSE06-D3(BJ), 0.28 eV (33%) in rev-vdW-DF2, 0.48 eV (56%) in RPBE. Of 5 differences over 0.3 eV between those cases, r²SCAN+rVV10 had the right sign in 3, and was off by 0.45 eV (55%) on average. One reference was measured in supercritical CO₂, and one is our slope through two measured rates. No barrier of a metal precursor, or on a nitride, was checked. As a rough test of energies, one molecule's ligand exchanges in r²SCAN+rVV10 released this share of a whole cycle's measured heat, which includes the film's condensation: 72% for Al₂O₃. RPBE has no dispersion term, so can put a state that dispersion binds, as it does a large adsorbed molecule, far too high. The methods' agreement is therefore also counted without it."], "members": [{"member": "Co", "note": "Its own record lists a doubt. In RPBE another of its products lies lower.", "r²SCAN+rVV10": -0.04, "HSE06-D3(BJ)": -0.18, "rev-vdW-DF2": 0.09, "RPBE": 1.14, "ωB97M-V": -0.2}, {"member": "Cr", "note": "Its own record lists a doubt. Its largest rise ends at a product far above its lowest.", "r²SCAN+rVV10": -0.47, "HSE06-D3(BJ)": -0.69, "rev-vdW-DF2": -0.37, "RPBE": 0.69, "ωB97M-V": -0.56}, {"member": "Fe", "note": "Its own record lists a doubt. In RPBE another of its products lies lower. Its path starts with a bond already parted, so its barrier may be only a later part's.", "r²SCAN+rVV10": -0.81, "HSE06-D3(BJ)": -0.97, "rev-vdW-DF2": -0.77, "RPBE": 0.29, "ωB97M-V": -0.8}], "agreement": {"margin": 0.03, "all methods but RPBE": {"on_each_member's_sign": {"agree": 2, "disagree": 1}, "on_each_pair's_order": {"agree": 3, "disagree": 0}}, "all methods": {"on_each_member's_sign": {"agree": 0, "disagree": 3}, "on_each_pair's_order": {"agree": 3, "disagree": 0}}, "HSE06-D3(BJ) against r²SCAN+rVV10": {"on_each_member's_sign": {"agree": 3, "disagree": 0}, "on_each_pair's_order": {"agree": 3, "disagree": 0}, "mean_difference": -0.173, "mean_absolute_difference_as_percent_of_the_mean_size": 39.4, "mean_absolute_difference_in_changes_between_members_as_percent_of_their_mean_size": 10.4}, "rev-vdW-DF2 against r²SCAN+rVV10": {"on_each_member's_sign": {"agree": 2, "disagree": 1}, "on_each_pair's_order": {"agree": 3, "disagree": 0}, "mean_difference": 0.09, "mean_absolute_difference_as_percent_of_the_mean_size": 20.5, "mean_absolute_difference_in_changes_between_members_as_percent_of_their_mean_size": 11.7}, "ωB97M-V against r²SCAN+rVV10": {"on_each_member's_sign": {"agree": 3, "disagree": 0}, "on_each_pair's_order": {"agree": 3, "disagree": 0}, "mean_difference": -0.08, "mean_absolute_difference_as_percent_of_the_mean_size": 19.7, "mean_absolute_difference_in_changes_between_members_as_percent_of_their_mean_size": 22.1}, "RPBE against r²SCAN+rVV10": {"on_each_member's_sign": {"agree": 0, "disagree": 3}, "on_each_pair's_order": {"agree": 3, "disagree": 0}, "mean_difference": 1.15, "mean_absolute_difference_as_percent_of_the_mean_size": 260.6, "mean_absolute_difference_in_changes_between_members_as_percent_of_their_mean_size": 10.4}}}]}